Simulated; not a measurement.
{"fragment": "NH2", "formula": "H2N", "face": "CoSi(100)", "about": "Part of a network of reactions for the thermal atomic layer deposition of CoSi on itself. The slab was cut from the crystal at rev-vdW-DF2's lattice (a = 4.419 Å), and is 7.5 Å thick, with its lowest 50% of atoms held and Co and Si outermost. In rev-vdW-DF2 it had the lowest surface energy, by only 1 to 3%, of 29 endings of 6 low-index faces that aren't polar, each in its smallest cell, at chemical potentials midway between those of the film's equilibria with its two neighbouring solids. In rev-vdW-DF2's tests of this slab with Cl, CO and an adatom, a finer k-mesh than the energies' moved an energy of adsorption by up to 0.008 eV (0.5%), a wider cell (where the site was the same) by 0.005 eV (0.3%), and more held layers by 0.01 eV (0.7%), where the percentages are of those energies' mean size. The clean slab has no moment in rev-vdW-DF2, but r²SCAN+rVV10 has a magnetic state that is 20 meV an atom lower, which isn't used.", "method": "Plane-wave PAW DFT. rev-vdW-DF2 made the structures and vibrations, from starts that learned potentials proposed, and r²SCAN+rVV10, optB88-vdW and RPBE are single points on those structures. optB88-vdW is close kin to rev-vdW-DF2, so their agreement shows little, and RPBE has no dispersion, so it binds large fragments too weakly. A star marks what is adsorbed. Each fragment is alone in its cell on a clean face, where a film that grows is crowded and rough. Energies are electronic, with no zero-point energy unless they say so. The slab is Co48Si48, with its lowest 48 atoms held, in a cell of 1.17 nm² by 22.5 Å, with a dipole correction. Its k-mesh is 2×2 shifted for structures and 3×3 for energies, which are extrapolated from a Gaussian smearing of 0.2 eV. Each energy had a search for lower electronic states. rev-vdW-DF2's also tested for a magnet, and the other methods have spin only where it found one. Free molecules and solids were relaxed in rev-vdW-DF2 too, in cells and meshes of their own, and each method has one cutoff for them and the slab. Atoms count as bonded within 1.22 times the sum of their covalent radii plus 0.1 Å, and hollows of different stacking aren't told apart. Wavenumbers are with the slab held still, so by the reduced mass the stretch of a bond to one of its atoms is too low, by up to about half where that atom is much the lighter.", "search": "The learned potential PET-MAD relaxed 32 starts, which were made by docking it at random sites. It then tried 16 changes to the lowest. Another learned potential relaxed 96 more starts. DFT relaxed 2 of the proposed structures.", "known_errors": ["Against 9 binding energies of H, O and small molecules on Ru, Rh and Ir, derived from measurements, the mean absolute error was 0.33 eV (29% of the mean size) in rev-vdW-DF2, 0.49 (43%) in r²SCAN+rVV10, 0.33 (29%) in optB88-vdW and 0.29 (25%) in RPBE. In rev-vdW-DF2, all of them were too strong. RPBE's error is mostly that of NH₃ and two alkanes, which it binds too weakly or not at all. In rev-vdW-DF2, 7 differences between them of over 0.2 eV (0.61 on average) were 25% off, and 100% had the right sign. So rev-vdW-DF2 missed our pass mark (0.2 eV and 25%, with differences under 50% off and 85% right in sign). Trends between faces are barely tested. No measured case had a halogen, a precursor or a large ligand, or was on Mo or a compound.", "A random 75 early fragments were searched again, about three times as hard and from another seed. In rev-vdW-DF2 that found a state over 0.1 eV lower (3% of a mean formation energy) in 6 of them, by at most 0.8 eV. The larger ones among them had had about 50 to 65 starts on PET-MAD, where later ones have 112."], "formation_energy_eV": {"reaction": "NH3(g) → NH2* + 0.5 H2(g)", "rev-vdW-DF2": -0.94, "r²SCAN+rVV10": -1.05, "optB88-vdW": -0.96, "RPBE": -0.54, "range": "0.51 eV, 58% of their mean size (0.11 eV without RPBE)", "signs": "agree"}, "in_rev-vdW-DF2": {"bonded": "N to 1 Co and 1 Si", "bonds_to_the_slab_Å": {"N1–Si(s)": [1.82], "N1–Co(s)": [2.06]}, "own_bonds_Å": {"N1–H2": 1.02, "N1–H3": 1.02}, "bader_charge_e": -0.65, "bader_charges_e": {"N1": -1.41, "H2": 0.38, "H3": 0.38}, "work_function_eV": {"clean": 4.79, "with_it": 4.36}, "d_band_centre_of_the_bonded_atoms_when_clean_eV": -1.05, "moment_of_the_cell_μB": 0.2, "largest_move_of_a_slab_atom_Å": 0.15, "wavenumbers_cm-1": "177 299 539 641 747 786 1505 3350 3445", "poses_and_their_eV_above_it_on_the_structures_mesh": [["N to 1 Co and 1 Si", 0.0], ["N to 1 Co and 1 Si", 0.03]], "structure_Å": "N1 0.00 0.00 1.50; H2 -0.81 -0.40 1.98; H3 0.68 0.33 2.19; Si(s) 0.69 -0.86 0.05; Co(s) -0.43 1.39 0.05"}, "notes_on_the_results": {"doubts": ["It has a moment, but r²SCAN+rVV10 would make the whole slab a magnet. So that method ran without spin, and its energy includes rev-vdW-DF2's change with spin, of -0.00 eV."]}, "run_times": ["a search for a fragment's poses with the learned potential PET-MAD (99 atoms): 139 s on 16 vCPUs (AMD EPYC).", "relaxations with a learned potential, and not DFT (99 atoms): 6 s on one shared H100.", "rev-vdW-DF2 relaxation of a slab, 3 runs (96 to 99 atoms): 26 to 83 s each on 16 vCPUs (AMD EPYC).", "rev-vdW-DF2 single point on a slab, with a search for lower electronic states, 4 runs (96 to 99 atoms): 20 to 828 s each on 16 vCPUs (AMD EPYC).", "r²SCAN+rVV10 single point on a slab, with a search for lower electronic states, 2 runs (96 to 99 atoms): 140 to 215 s each on 16 vCPUs (AMD EPYC).", "optB88-vdW single point on a slab, with a search for lower electronic states, 2 runs (96 to 99 atoms): 38 to 1,421 s each on 16 vCPUs (AMD EPYC).", "RPBE single point on a slab, with a search for lower electronic states, 2 runs (96 to 99 atoms): 33 to 1,141 s each on 16 vCPUs (AMD EPYC).", "rev-vdW-DF2 force constants of an adsorbate by finite differences in the DFT code (99 atoms): 315 s on 16 vCPUs (AMD EPYC)."]}